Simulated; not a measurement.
{"formula": "Na2Ti2Sb2O", "space_group": "I4/mmm", "property": "relaxed structure and ground state", "method": {"name": "vdW-DF2", "program": "VASP 6.6.1", "in_general": "The crystal is relaxed with density functional theory in VASP, a plane-wave PAW code, using vdW-DF2, a nonlocal van der Waals functional, with spin. DFT starts from a learned potential's guess (PET-MAD or PET-OMat) where that lies near the starting structure, and from the starting structure too where the guess goes far. A few collinear magnetic orders are tried wherever a moment survives, and the relaxation keeps the starting symmetry unless such an order lowers it. All this is at 0 K, for perfectly ordered crystals, without zero-point energy, spin–orbit coupling or a Hubbard U. VASP gives the energies, forces and stresses, and our own optimiser moves the atoms and the cell, with the stress corrected for the finite cutoff.", "caveats": ["The ground state's runs didn't search the filling of the open d or f shell, so a state of lower energy, perhaps with a gap, may have been missed."]}, "values": {"volume_Å3_per_atom": 21.75, "density_g_per_cm3": 4.38, "formation_energy_eV_per_atom": -1.149, "band_gap_eV": 0.0, "magnetic_order": "antiferromagnetic", "net_spin_moment_μB_per_formula_unit": 0.0, "largest_atomic_spin_moment_μB": 0.45}, "structure": {"cell": {"a": 4.247, "c": 16.884}, "sites": [["Na", "4e", 0, 0, 0.1818], ["Ti", "4c", 0, 0.5, 0], ["Sb", "4e", 0, 0, 0.3769], ["O", "2a", 0, 0, 0]], "relaxed_in": "vdW-DF2", "starting_structure": "a measured one from the Crystallography Open Database", "before_relaxation": {"space_group": "I4/mmm", "cell": {"a": 4.153, "c": 16.56}, "sites": [["Na", "4e", 0, 0, 0.1812], ["Ti", "4c", 0, 0.5, 0], ["Sb", "4e", 0, 0, 0.3785], ["O", "2a", 0, 0, 0]]}}, "measured": ["Measured at an unlisted temperature: a = 4.153 Å and c = 16.560 Å (Ozawa et al., Journal of Solid State Chemistry 153, 275, 2000; COD 1521710). The relaxed volume is 6.6% larger. In the measured cell, the relaxed fractional coordinates put every atom within 0.03 Å of its measured place."], "notes_on_the_results": {"notes": ["Relaxed Na₂Ti₂Sb₂O: space group I4/mmm, 7 atoms in the primitive cell, 21.75 Å³ per atom, 4.38 g/cm³", "Neighbours: Na has 1 O at 3.07 Å and 5 Sb (4 at 3.16 and 1 at 3.29 Å). Ti has 2 O at 2.12 Å (180° apart), 4 Sb at 2.97 Å and 4 Ti at 3.00 Å. Sb has 4 Ti at 2.97 Å and 5 Na (4 at 3.16 and 1 at 3.29 Å). O has 4 Ti at 2.12 Å and 2 Na at 3.07 Å [OTi₄ square]. The shortest Na–Ti distance is 3.73 Å and Na–Na 3.78 Å.", "Formation energy: −1.149 eV per atom, from bcc Na (space group Im-3m), hcp Ti (space group P6_3/mmc), rhombohedral Sb (space group R-3m) and O₂ molecules.", "Magnetism: antiferromagnetic, with no net moment. Spins are opposed in half of the Ti–Ti pairs at 3.00 Å and in half at 4.25 Å. The spins form (101) layers 2.1 Å apart, two up and two down. The pairs that O bridges at over 140° are Ti–O–Ti at 4.25 Å (180°), half opposed. The moments within atomic spheres, whose radii are about 0.4 of each atom's shortest bond and so grow with it, are Ti ±0.45 and ±0.33 μB. DFT often gives a metal weak moments that the real one lacks, so these may not be real.", "This is the lowest state found from nine collinear starts. On the structure relaxed from parallel spins, rougher runs with fewer k-points give the states these energies in meV per Ti, by the share of Ti–Ti pairs that are opposed: this order (half at 3.00 Å, half at 4.24 Å and half at 8.45 Å), −10.0; parallel (0.2 μB on Ti), 0; none at 3.00 Å, none at 4.24 Å and all at 8.45 Å (0.3 μB on Ti), +0.7; no moments, +5.9. With each relaxed and with the full k-points, this state lies 17.0 meV per Ti below parallel spins.", "This order strains the crystal by up to 1.2% and shifts atoms by up to 0.05 Å, which is averaged out in the structure above. Before that averaging, half of Ti has 2 O at 2.10 Å and half has 2 O at 2.15 Å.", "Band gap (vdW-DF2): none, as the valence and conduction bands overlap, by at least 0.21 eV. The density of states at the Fermi level, averaged over about 0.1 eV, is 0.13 per eV per atom."]}, "run_times": {"this_calculation": ["VASP, vdW-DF2 single point, 15 runs: from 46 s (7 atoms, 36 k-points, spin-polarised, light settings) to 16 min (14 atoms, 288 k-points, spin-polarised) on 16 vCPUs, summing to 77 min.", "VASP, vdW-DF2 single point (28 atoms, 50 k-points, spin-polarised, light settings): 11 min on 32 vCPUs (Intel Xeon).", "The learned potential PET-OMat, finite-difference Hessian to precondition DFT's relaxation, 3 runs: from 8 s to 12 s (both of those: 7 atoms) on 4 vCPUs, summing to 29 s.", "VASP, vdW-DF2 relaxation, 3 runs (spin-polarised): from 5.4 min (7 atoms, 147 k-points, 3 steps) to 15 min (14 atoms, 80 k-points, 4 steps) on 16 vCPUs (AMD EPYC), summing to 27 min.", "VASP, vdW-DF2 single point with band energies (14 atoms, 288 k-points, bands at 220 k-points, spin-polarised): 66 min on 16 vCPUs (AMD EPYC).", "Together these used 51 vCPU-hours."]}}